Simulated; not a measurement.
{"formula": "ReGaSi", "space_group": "P4/nmm", "property": "relaxed structure and formation energy", "method": {"name": "r²SCAN", "program": "our DFT code", "known_error": "On alloys and other crystals with few anions or none in our tests, it missed measured formation enthalpies by 0.05 eV per atom and volumes by 1.5% on average. Its competing phases and elements may have used one too. Put on one zero, their energies agreed within 0.13 meV per atom in nine of ten, but about one magnetic run in fifty ended in another state."}, "notes": ["A learned potential took the relaxation's first steps, and DFT finished it. No distortion of lower symmetry was looked for, except any that an order of spins or orbitals brings, so the crystal may be unstable against one.", "The values with spin–orbit coupling rest on a further run, with no atom moved. All the others leave it out. In our tests on six compounds, our DFT code and VASP differed by 0.01 eV per atom on average in the coupling's effect on the formation energy.", "The hull is built from a list of measured and predicted phases of these elements, in the same method. Most of those were relaxed by a learned potential and then loosely by DFT, which in a few left the potential's cell as it was.", "In our tests the cohesive energies of 22 transition metals missed by 0.4 eV per atom on average, and a compound carries its elements' errors in proportion.", "The formation energy is relative to hcp Re, α-Ga and diamond Si.", "In an intermetallic compound, boride, carbide or silicide of a transition metal, the gap in r²SCAN can be too wide as well as too narrow."], "caution": "Some of these results are doubtful; see the notes after them.", "values": {"formation_energy_eV_per_atom": -0.328, "energy_above_hull_meV_per_atom": 0, "cohesive_energy_eV_per_atom": 5.34, "band_gap_eV": 0.33, "gap_is_direct": false, "least_direct_gap_eV": 0.94, "density_g_per_cm3": 11.55, "volume_Å3_per_atom": 13.61, "magnetic_order": "none", "formation_energy_with_spin_orbit_eV_per_atom": -0.295, "band_gap_with_spin_orbit_eV": 0.27, "least_direct_gap_with_spin_orbit_eV": 0.6, "dimensions_of_bonding": 3, "is_polar": false, "nearest_neighbours_Å": {"Re–Si": 2.53, "Ga–Si": 2.64}, "neighbours": {"Re": "5 Si (1 at 2.53 and 4 at 2.54 Å), 5 Ga (4 at 2.70 and 1 at 2.86 Å) and 4 Re at 3.19 Å", "Ga": "1 Si at 2.64 Å, 4 Ga at 2.64 Å and 5 Re (4 at 2.70 and 1 at 2.86 Å)", "Si": "5 Re (1 at 2.53 and 4 at 2.54 Å), 4 Si at 2.64 Å and 1 Ga at 2.64 Å"}, "lowest_mixture_of_other_formulas": [{"formula": "Re4Si7", "space_group": "Cm", "share_of_atoms": 0.458, "formation_energy_eV_per_atom": -0.421, "structure_is_from": "the Materials Project"}, {"formula": "ReGa4", "space_group": "Im-3m", "share_of_atoms": 0.417, "formation_energy_eV_per_atom": -0.145, "structure_is_by_analogy": true}, {"formula": "Re2Si", "space_group": "C2/m", "share_of_atoms": 0.125, "formation_energy_eV_per_atom": -0.253, "structure_is_from": "Alexandria"}], "energy_above_that_mixture_meV_per_atom": -43}, "structure": {"origin_choice": 2, "cell": {"a": 3.189, "c": 8.026}, "sites": [["Re", "2c", 0.25, 0.25, 0.2299], ["Ga", "2c", 0.25, 0.25, 0.5858], ["Si", "2c", 0.25, 0.25, 0.9151]], "relaxed_in": "r²SCAN", "before_relaxation": {"source": "a calculated one from the Materials Cloud three-dimensional crystals database, as copied in the data set Massive Atomic Diversity", "space_group": "P4/nmm", "origin_choice": 2, "cell": {"a": 3.18, "c": 8.027}, "sites": [["Re", "2c", 0.25, 0.25, 0.2304], ["Ga", "2c", 0.25, 0.25, 0.5854], ["Si", "2c", 0.25, 0.25, 0.9152]]}}, "notes_on_the_results": {"notes": ["With a gap as narrow as this crystal's, r²SCAN can put the wrong valley lowest, as it does in Ge.", "Another structure of this formula, one built by analogy with a form of ReAlSi, in space group I4mm, lies 54 meV per atom above the crystal.", "The relaxed crystal is itself among the listed phases, one from OQMD.", "No moments survive from a start with parallel spins.", "The band gap is indirect, from Γ to a point near k = (0.21, 0, 0). The least direct gap lies at Γ. Here k is in the reciprocal axes of the conventional cell."]}, "run_times": {"relaxation_and_ground_state": ["Our DFT code, r²SCAN single point, 6 runs (6 atoms): from 3 s (432 k-points) to 6 s (100 k-points, spin-polarised) on 4 vCPUs (AMD EPYC), summing to 26 s.", "Our DFT code, r²SCAN relaxation (6 atoms, 256 k-points, 4 steps): 6 s on 4 vCPUs (AMD EPYC).", "Our DFT code, r²SCAN single point with band energies, 2 runs (6 atoms, 256 k-points): 5 s (bands at 10 k-points) and 8 s (bands at 157 k-points) on 4 vCPUs (AMD EPYC).", "Our DFT code, r²SCAN+SOC single point with band energies (6 atoms, 128 k-points, bands at 12 k-points): 6 s on 4 vCPUs (AMD EPYC).", "Together these used 3.4 vCPU-minutes."]}}